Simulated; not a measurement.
{"formula": "FeVO4", "space_group": "P2/c", "property": "electric field gradients and quadrupole couplings", "method": {"name": "r²SCAN+U (U = 2.5 eV on Fe and 1 eV on V)", "program": "dft", "known_error": "In our tests on 74 crystals, none a known magnet or with a U, 83 quadrupole couplings lay typically 10% from the measured ones, but small ones can be far off, and in four salts with nearly degenerate d orbitals Fe's Mössbauer splittings were mostly 1.6 to 3 times too large."}, "notes": ["The gradients are for atoms at rest. Vzz is the tensor's principal value of largest size. A coupling is the size of eQVzz/h, for the isotope's tabulated quadrupole moment Q (Stone, IAEA, INDC(NDS)-0833, 2021). A site's number counts its element's sites in the structure's order.", "The gradients are those of the magnetic state, whose order, uneven filling of the orbitals or slight distortion can give a site a gradient or an asymmetry that the structure's symmetry forbids. Where it makes a site's atoms differ, the largest is given. An NQR line leaves out the hyperfine field of that order, which would split it.", "The remaining notes are on the crystal's structure and ground state.", "In our tests on oxides, the gap in r²SCAN with a U missed measured ones by 0.5 eV on average, and was about as often too wide as too narrow.", "r²SCAN+U can choose the wrong magnetic order, or give one to a crystal that really has none."], "caution": "Some of these results are doubtful; see the notes after them.", "values": {"sites": {"Fe": {"Vzz_1e21_V_per_m2": -3.29, "asymmetry": 0.88}, "V": {"Vzz_1e21_V_per_m2": 3.95, "asymmetry": 0.62, "Vzz_axis": "along b", "isotope": "51V", "quadrupole_coupling_size_MHz": 4.97, "highest_NQR_line_MHz": 1.02}, "O1": {"Vzz_1e21_V_per_m2": -3.52, "asymmetry": 0.43, "isotope": "17O", "quadrupole_coupling_size_MHz": 2.18, "highest_NQR_line_MHz": 0.633}, "O2": {"Vzz_1e21_V_per_m2": -4.53, "asymmetry": 0.86, "isotope": "17O", "quadrupole_coupling_size_MHz": 2.8, "highest_NQR_line_MHz": 0.759}}}, "structure": {"cell": {"a": 4.504, "b": 5.512, "c": 4.796, "beta": 90.55}, "sites": [["Fe", "2e", 0, 0.1818, 0.25], ["V", "2f", 0.5, 0.6808, 0.25], ["O", "4g", 0.242, 0.124, 0.597], ["O", "4g", 0.28, 0.389, 0.0636]], "relaxed_in": "r²SCAN+U (U = 2.5 eV on Fe and 1 eV on V)", "starting_structure": "a calculated one from the Open Quantum Materials Database"}, "ground_state": {"method": "r²SCAN+U", "program": "dft", "energy_above_hull_meV_per_atom": 31, "magnetic_order": "antiferromagnetic"}, "notes_on_the_results": {"notes": ["By Löwdin's projections, V's d orbitals hold 3.11 electrons, and dxy + dx²−y² − (dxz + dyz)/2 − dz² is +0.06, with z along the axis of Vzz. These counts move charge from anions to cations, so they compare only between sites with like neighbours, and to about 0.03 electron. A positive imbalance makes Vzz more positive, but uneven p orbitals, which aren't counted, often outweigh it.", "Where the asymmetry is near 1, Vzz's sign and axis say little.", "The remaining notes are on the crystal's structure and ground state.", "Another structure of this formula, a measured one (COD 1525160) in space group P-1, lies 30 meV per atom below the crystal."]}, "run_times": {"this_property": ["r²SCAN+U single point with electric field gradients (24 atoms, 168 k-points, spin-polarised): 18 s on 16 vCPUs (AMD EPYC).", "r²SCAN+U single point (24 atoms, 168 k-points, spin-polarised): 27 s on 16 vCPUs (AMD EPYC).", "Together these used 12 vCPU-minutes."]}}